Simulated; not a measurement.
{"formula": "NaCuZrS3", "space_group": "Cmcm", "property": "point defect", "of": {"defect": "Nb on Zr's site"}, "method": {"name": "HSE06 supercell at one k-point, with the atoms held where r²SCAN left them after a search in PBEsol, and corrected for its size", "program": "VASP 6.6.1, with our DFT code for the band gap and the permittivities, and pydefect 0.10.1 for the correction"}, "notes": ["Charges from +1 to −1 were calculated, in a supercell of 60 atoms whose images lie 9.8 Å apart. There, at one mean-value k-point, away from Γ, VASP relaxed 13 defect structures with PBEsol, and then, with r²SCAN, the best at each charge that the defect held. A relaxation stops, often at its first step in the second functional, once it is predicted to gain under 4 meV more in the first or 8 meV in the second, and that gain is counted. One that runs out of steps may have up to 50 meV left. The size correction (after Kumagai and Oba) uses a static permittivity of 10 to 69 by axis.", "VASP then ran HSE06 on four of the defect's structures and on the perfect cell, with the atoms held. Those are the states that were stable in r²SCAN or might become so, with any other spin that lay lowest in PBEsol but that neither of the two could hold, and the hybrid hasn't tested any other charge. The valence-band top is the perfect cell's highest level, moved by r²SCAN's step from its k-point to the true top, and the gap of 1.4 eV is HSE06's by our DFT code.", "Where Nb has a partly filled d or f shell, its levels are less sure, since its structures and spins come from semilocal functionals, and a hybrid too can misplace such a shell.", "Each charge's spin was chosen at a k-point that splits degenerate levels, and in PBEsol unless another came close there, so a higher one may be the true one. Only the nearest neighbours are listed, so longer bonds may be left out.", "The remaining notes are on the crystal's structure and ground state.", "r²SCAN puts Cu's and Ag's filled d levels too high, so such a compound's gap is typically 0.6 to 1.1 eV too narrow, and can close."], "values": {"host_band_gap_eV": 1.4, "stable_charges": [1, 0, -1], "transition_levels": [{"charges": "+1/0", "above_valence_band_eV": 0.63, "below_conduction_band_eV": 0.77}, {"charges": "0/-1", "above_valence_band_eV": 1.14, "below_conduction_band_eV": 0.27}]}, "structure": {"cell": {"a": 3.704, "b": 12.969, "c": 9.782}, "sites": [["Na", "4c", 0, 0.2501, 0.25], ["Cu", "4c", 0, 0.5302, 0.25], ["Zr", "4a", 0, 0, 0], ["S", "4c", 0, 0.9229, 0.25], ["S", "8f", 0, 0.3693, 0.5604]], "relaxed_in": "r²SCAN", "starting_structure": "a calculated one from the Materials Project"}, "ground_state": {"method": "r²SCAN", "program": "our DFT code", "energy_above_hull_meV_per_atom": 0, "magnetic_order": "none"}, "notes_on_the_results": {"notes": ["As the Fermi level rises through the gap, the defect's charge goes from +1 to 0, then −1. (+1/0) lies 0.63 eV above the valence-band top and 0.77 eV below the conduction-band bottom. (0/−1) lies 1.14 eV above the valence-band top and 0.27 eV below the conduction-band bottom.", "Counting from the valence-band top, the study from r²SCAN's energies, in the same gap, has (+1/0) at 0.80 eV; (0/−1) unsettled at 1.25 eV. That study's energy at a charge of 0 isn't plain r²SCAN's, whose self-interaction tends to spread a carrier. The trapped electron's energy is taken from its orbital, as calculated in the same structure without that carrier.", "At a charge of +1, it has 6 S at 2.40 to 2.84 Å and 4 Cu at 2.87 to 3.25 Å, where Zr had 6 S at 2.58 to 2.64 Å and 4 Cu at 3.09 Å. At a charge of 0, with one unpaired electron and 86% of the atoms' spin on one Nb, it has 6 S at 2.44 to 2.79 Å and 4 Cu at 2.93 to 3.20 Å, where Zr had 6 S at 2.58 to 2.64 Å and 4 Cu at 3.09 Å. At a charge of −1, with two unpaired electrons and 87% of the atoms' spin on one Nb, it has 6 S at 2.60 to 2.65 Å and 4 Cu at 3.08 Å, where Zr had 6 S at 2.58 to 2.64 Å and 4 Cu at 3.09 Å.", "With self-interaction taken out, the study in r²SCAN traps an electron 0.60 eV from the conduction-band bottom, at a charge of 0. Methods can differ by half an eV or more on such a carrier, even on one structure."], "on_the_method": {"known_error": "Twenty donors' levels were 0.13 eV from measured ones on average, but the eight deeper than 0.1 eV were 0.3 off and the worst 1.2."}}, "run_times": {"this_property": ["Our DFT code, r²SCAN single point (12 atoms, 48 k-points): 5 s on 4 vCPUs (AMD EPYC).", "Our DFT code, HSE06 single point with band energies (12 atoms, 96 k-points, bands at 1 k-point): 95 s on 16 vCPUs (AMD EPYC).", "Our DFT code, r²SCAN single point with band energies (12 atoms, 96 k-points, bands at 4 k-points): 12 s on 4 vCPUs (AMD EPYC).", "Our DFT code, r²SCAN DFPT Γ-point phonons, permittivity and Born charges with their ground state (12 atoms, 120 k-points, 675-point k-mesh for the density and further k-points of its own for the field's response): 2.2 min on 16 vCPUs (AMD EPYC).", "pydefect, finite-size charge corrections, 22 runs: 2 to 5 s each on 4 vCPUs, summing to 69 s.", "Its runs, timed or not, include those on the perfect crystal, and the semilocal search for the defect's structures."]}}